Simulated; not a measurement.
{"formula": "SrAgSb2", "space_group": "Pnma", "property": "plasma frequency and Fermi velocity", "method": {"name": "r²SCAN+rVV10", "program": "The DFT code and BoltzTraP2 26.3.1", "known_error": "In our tests on 28 metals, its plasma frequencies missed the measured ones by 13% in the median and were mostly too high, most of all in the magnets Fe and FeSn, at 1.7 and 2.6 times the measured."}, "notes": ["BoltzTraP2 interpolated the bands from 4074 irreducible k-points. The sums over the Fermi surface are at 300 K, without spin–orbit coupling. The plasma frequency is Drude's, unscreened. All electrons are taken to have one mean free path λ, which isn't calculated. Correlations that make electrons heavier are left out."], "values": {"plasma_frequency_eV": 2.94, "rms_fermi_velocity_1e5_m_per_s": 4.23, "resistivity_times_mean_free_path_1e-16_ohm_m2": 25.1, "lowest_plasma_frequency_eV": 2.36, "highest_plasma_frequency_eV": 3.36, "resistivity_times_mean_free_path_along_best_axis_1e-16_ohm_m2": 19.1, "resistivity_times_mean_free_path_along_worst_axis_1e-16_ohm_m2": 41.2}, "structure": {"cell": {"a": 21.918, "b": 4.46, "c": 4.565}, "sites": [["Sr", "4c", 0.1234, 0.25, 0.2165], ["Ag", "4c", 0.2511, 0.25, 0.7173], ["Sb", "4c", 0.0023, 0.25, 0.7065], ["Sb", "4c", 0.3271, 0.25, 0.2172]], "relaxed_in": "r²SCAN+rVV10", "starting_structure": "a calculated one from the Alexandria database"}, "ground_state": {"method": "r²SCAN+rVV10", "program": "dft", "energy_above_hull_meV_per_atom": 62, "magnetic_order": "none"}, "notes_on_the_results": {"notes": ["The plasma frequency is 3.36 eV along b, 3.02 along c and 2.36 along a, with a root mean square of 2.94. On their own k-mesh, these sums have 0.52 states per eV and atom at the Fermi level.", "The resistivity times λ is 19.1 × 10⁻¹⁶ Ω m² along b, 23.3 along c and 41.2 along a, with a harmonic mean of 25.1."]}, "run_times": {"this_property": ["r²SCAN+rVV10 single point with band energies, 16 runs (16 atoms, 98 k-points): from 25 s (bands at 45 k-points) to 2.8 min (bands at 320 k-points) on 16 vCPUs, summing to 26 min.", "BoltzTraP2, band interpolation and Boltzmann transport, 5 runs (16 atoms, 10 bands): from 3 s (45 irreducible k-points) to 11 s (1,526 irreducible k-points) on 4 vCPUs (AMD EPYC), summing to 27 s.", "BoltzTraP2, band interpolation and Boltzmann transport (16 atoms, 10 bands, 4,074 irreducible k-points): 54 s on 32 vCPUs (AMD EPYC).", "Together these used 7.5 vCPU-hours."]}}